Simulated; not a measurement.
{"formula": "MnVTe3", "space_group": "P2_1/m", "property": "orbital make-up of the electronic states", "method": {"name": "r²SCAN+rVV10, with Löwdin's projections of the states", "program": "our DFT code", "known_error": "In our tests on 61 crystals, our DFT code and VASP agreed within 0.05 eV on a centre and 1 point on a share nine times in ten, but another choice of orbitals often changes a share by 10 to 60% of itself, and typically moves a centre by 0.1 eV, or by 0.3 for an early metal's d and 0.7 for a metal's p."}, "notes": ["Our DFT code projects the states on free atoms' orbitals, made orthogonal by Löwdin's method, and our own script averages over energy, so counts and shares are approximate.", "A shell's centre is the mean energy of the middle 80% of its filled states, over all its element's atoms, and its marks are the means around their 10% and 90% points. Its count includes its share of the bonds, so a formally empty shell has one too.", "Energies are from the Fermi level, and states are counted down to −12 eV, or −17 for V 3d, Te 5s and Te 5p. A shell may have gaps between its marks, so its centre is a mean and needn't be a level. Weight in a distant band can pull a mark far out, and the centre too.", "Densities of states are of both spins, and are converged to about 5%, except beside narrow peaks and in dips. Those at the Fermi level are averaged over about 0.1 eV, so beside a steep edge they take in its tail.", "The rest of the states lies in shells that aren't named, such as most elements' outer s, or in no orbital, as between the atoms. Most metals' empty p shells aren't projected on, so their neighbours' counts and shares take in part of that weight.", "These states are calculated without spin–orbit coupling, which would split Te 5p.", "The remaining notes are on the crystal's structure and ground state.", "r²SCAN+rVV10 can give a metal moments that are too large, or that the real one lacks, and can choose the wrong order."], "values": {"filled_shells": {"Mn 3d": {"electrons_per_atom": 5.4, "centre_eV": -3.5, "lower_mark_eV": -4.6, "upper_mark_eV": -1.8}, "V 3d": {"electrons_per_atom": 3.9, "centre_eV": -1.61, "lower_mark_eV": -4.0, "upper_mark_eV": -0.4}, "Te 5s": {"electrons_per_atom": 1.9, "centre_eV": -11.37, "lower_mark_eV": -12.3, "upper_mark_eV": -8.5}, "Te 5p": {"electrons_per_atom": 4.5, "centre_eV": -3.01, "lower_mark_eV": -5.1, "upper_mark_eV": -1.1}}, "states_at_the_fermi_level_per_eV_per_atom": 0.37, "mean_states_per_eV_per_atom_in_ranges_from_the_fermi_level": {"−1.5 to 0 eV": 0.62, "−0.3 to 0 eV": 0.42, "0 to 0.3 eV": 0.32, "0 to 1.5 eV": 0.53}, "shares_at_the_fermi_level_percent": {"Te 5p": 53, "V 3d": 30, "Mn 3d": 11, "Te 5s": 2, "the rest": 4}, "states_at_the_fermi_level_per_eV_per_atom_of_its_element": {"Mn 3d": 0.21, "V 3d": 0.54, "Te 5s": 0.013, "Te 5p": 0.32}}, "structure": {"cell": {"a": 6.716, "b": 3.937, "c": 9.772, "beta": 101.98}, "sites": [["Mn", "2e", 0.1298, 0.25, 0.1614], ["V", "2e", 0.2958, 0.25, 0.5038], ["Te", "2e", 0.5351, 0.25, 0.3162], ["Te", "2e", 0.7505, 0.25, 0.999], ["Te", "2e", 0.964, 0.25, 0.6473]], "relaxed_in": "r²SCAN+rVV10", "starting_structure": "a calculated one, made by putting other elements into a structure from the Materials Project or the Crystallography Open Database and relaxing it with the learned potential PET-OMat"}, "ground_state": {"method": "r²SCAN+rVV10", "program": "our DFT code", "energy_above_hull_meV_per_atom": 39, "magnetic_order": "ferromagnetic"}, "notes_on_the_results": {"notes": ["Within 1.5 eV of the Fermi level the density of states, per eV and atom and averaged over about 0.1 eV, is highest (0.98) at the upper end of that range. Within 1.5 eV of the Fermi level it is lowest (0.24) at +0.40 eV."]}, "run_times": {"this_property": ["Our DFT code, r²SCAN+rVV10 single point with density of states (10 atoms, 216 k-points, 1,190-point k-mesh for the density of states, spin-polarised): 82 s on 16 vCPUs (AMD EPYC)."]}}